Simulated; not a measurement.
{"formula": "Mg2SiSe4", "space_group": "I-42m", "property": "Bader charges", "method": {"name": "r²SCAN+rVV10, with Bader's analysis of the density", "program": "our DFT code", "known_error": "In our tests on over 100 crystals, our DFT code's and VASP's mean charges of an element differed by 0.01 e in the median, and by about 0.3 e at most, in perchlorates, where our DFT code's match a calculation with all the electrons."}, "notes": ["A Bader charge is not an oxidation state: in a salt it's usually smaller, and in an alloy it also counts how the atoms share the space.", "Our own script averages the atoms' charges, and gives any maximum of the density on a bond between two like atoms of a non-metal or metalloid to those atoms.", "The remaining notes are on the crystal's structure and ground state.", "The gap in r²SCAN+rVV10 is typically 20 to 30% too narrow, by our tests."], "caution": "The crystal's structure or ground state is in some doubt; see the notes after the results.", "structure": {"cell": {"a": 6.131, "c": 9.887}, "sites": [["Mg", "4d", 0, 0.5, 0.25], ["Si", "2a", 0, 0, 0], ["Se", "8i", 0.2298, 0.2298, 0.1111]], "relaxed_in": "r²SCAN+rVV10", "starting_structure": "a calculated one from the Alexandria database"}, "values": {"mean_charges_e": {"Mg": 1.65, "Si": 2.27, "Se": -1.39}, "mean_basin_volumes_Å3": {"Mg": 6.9, "Si": 8.3, "Se": 40.9}}, "ground_state": {"method": "r²SCAN+rVV10", "program": "our DFT code", "energy_above_hull_meV_per_atom": 53, "magnetic_order": "none"}, "notes_on_the_results": {"notes": ["The remaining notes are on the crystal's structure and ground state.", "The crystal lies 53 meV per atom above another structure of this formula, one from the Materials Project in space group Pnma."]}, "run_times": {"this_property": ["Our DFT code, r²SCAN+rVV10 single point with Bader charges (7 atoms, 200 k-points): 15 s on 4 vCPUs (AMD EPYC)."]}}